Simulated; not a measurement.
{"subject": "Diffusion of Mg along the Σ13 (431)[-111] symmetric tilt boundary of Cu (fcc)", "series": ["Solutes and the host's own atoms diffusing along the Σ13 (431)[-111] symmetric tilt boundary of Cu (fcc), in which the moving element changes", "Diffusion of Mg along grain boundaries of Cu (fcc), in which the boundary changes", "Diffusion of Mg along the Σ13 (431)[-111] symmetric tilt boundary of metals, in which the host changes"], "method": "Plane-wave PAW r²SCAN in our DFT code, at a cutoff of 450 eV, with no spin–orbit coupling, zero-point energy, tunnelling or entropy. The periodic cell has 204 sites and one defect, 9.8 Å from its images. Its size is fixed, as are the atoms at its second boundary, 12.2 Å away. The perfect crystal's cell has 108 sites, and meshes that are about as dense. A learned potential proposed the defect's forms and the hops between them, some of several atoms at once, within about 4.5 Å of the boundary. An optimiser of ours then relaxed on r²SCAN's forces the forms that might be lowest, and the forms and saddles of the lowest routes, aiming at 0.03 eV/Å, on 4 k-points and with a Gaussian smearing of 0.25 eV. Those runs had no spin. It passed by those of the host's hops that the potential, corrected by the case's DFT results, put about 0.3 eV or more under their route's top. Hops in which atoms pass from site to site in a ring round the cell were left out. Each relaxed hop was traced from end to end, in steps that move no atom by more than about 1 Å, so a short one may have no points but its ends and its top. No frequencies were calculated. Each energy is a single point on 25 k-points, with a search for lower electronic states, extrapolated from a smearing of 0.15 eV. There the program solves a few k-points and interpolates to the rest, and the search's trials take a coarser mesh. The other methods are such single points on r²SCAN's deciding structures, on 25 k-points, scaled to their own volume of Cu: PBEsol (360 eV, lengths × 0.9964) and RPBE (360 eV, lengths × 1.0269). Lengths, charges and moments are r²SCAN's. A route is a chain of hops that carries Mg on without end, at least partly along the named direction, and its migration barrier is its highest point over that defect's lowest form. A guest and its vacancy or extra atom travel together, within about half the cell's width, so routes on which they part are left out. Each activation energy counts from the lowest state in its own cell, so where the boundary binds the mover it can have a higher one than the crystal and still carry more. An activation energy adds the cost of forming that defect from the lowest state of Mg in the same cell, with the host's atoms taken from or given to the perfect crystal.", "known_errors": "In random cases without a gap, a second search, twice as hard and on another potential, changed the easiest direction's value by 0.03 eV on average (2% of the mean value), and by over 0.1 eV in 4 of 32, and the other direction's by 0.02 eV on average (1% of the mean value), and by over 0.1 eV in 3 of 32. In tests, mostly of metals' grain boundaries, a new search in a cell of about twice the area changed the easiest direction's value by 0.15 eV on average (8% of the mean value), and by over 0.1 eV in 7 of 12, and the other direction's by 0.13 eV on average (6% of the mean value), and by over 0.1 eV in 3 of 11. One ordered boundary or interface at 0 K isn't a real one, which is more disordered and has many routes.", "lab_check": "This sort missed its lab check, of activation energies in metals. Differences between guests in one metal were off by 0.41 eV, or 148% of their measured size. Differences between metals' self-diffusion were off by 0.50 eV, or 54% of their measured size. Most guests' measurements are of the triple product, which includes segregation, and were compared with the route's top over the guest in the perfect crystal. The median of three of our higher-energy boundaries stood for a polycrystal. Each was taken in its easiest direction, though a real polycrystal needs the harder ones too.", "clean_boundary": {"method": "r²SCAN", "crystal": "fcc", "sigma": 13, "disorientation_deg": 27.8, "energy_J_m2": 0.94, "excess_volume_A": 0.28, "work_of_separation_J_m2": 2.81, "roomiest_hole_radius_A": 1.92, "roomiest_hole_radius_in_the_bulk_A": 1.79, "repeat_in_coincidence_cells": 1, "found_by": "A search of 692 trials on interatomic potentials, ranked by the learned PET-MAD, varied the grains' slide, the boundary's number of atoms and its repeat, at the crystal's composition. r²SCAN relaxed the lowest candidates, and this is the lowest of those that ended soundly, or the simplest that ties with it. Another form lies within 3% of its energy."}, "doubts": ["Some of these results are doubtful; see the notes after them."], "in_the_perfect_crystal": [{"defect": "Mg on a site", "searched": {"PET-MAD": {"starts": 5, "forms": 1}, "r²SCAN": {"forms": 1}}, "forms": [{"form": "A", "Mg": {"neighbours_A": {"Cu": [2.58, 2.58, 2.58, 2.58, 2.58, 2.58, 2.58, 2.58, 2.58, 2.58, 2.58, 2.58]}, "next_atom_beyond_those_A": 3.57, "Voronoi_volume_A3": 12.2, "from_the_nearest_Cu_site_A": 0.0, "Bader_charge_e": 1.59}, "over_the_lowest_form_eV": {"r²SCAN": 0.0}}], "lowest_form_over_the_lowest_state_of_Mg_here_eV": {"r²SCAN": 0.0, "PBEsol": 0.0, "RPBE": 0.0}}, {"defect": "Mg in place of Cu, with one Cu vacancy", "searched": {"PET-MAD": {"starts": 20, "forms": 6, "paths": 9}, "r²SCAN": {"forms": 2, "paths": 2, "further_tops_looked_at": 1}}, "forms": [{"form": "A", "Mg": {"neighbours_A": {"Cu": [2.53, 2.53, 2.53, 2.53, 2.57, 2.57, 2.66, 2.66, 2.66, 2.66, 2.74]}, "next_atom_beyond_those_A": 3.36, "Voronoi_volume_A3": 13.7, "from_the_nearest_Cu_site_A": 0.22, "Bader_charge_e": 1.58}, "emptiest_Cu_site_before_it_was_emptied": {"neighbours_A": {"Cu": [2.53, 2.53, 2.53, 2.53, 2.53, 2.53, 2.53, 2.53, 2.53, 2.53, 2.53, 2.53]}, "next_atom_beyond_those_A": 3.58, "Voronoi_volume_A3": 11.4}, "nearest_atom_to_that_site_now_A": 2.31, "Mg_to_that_A": 2.31, "over_the_lowest_form_eV": {"r²SCAN": 0.0}}, {"form": "B", "Mg": {"neighbours_A": {"Cu": [2.57, 2.58, 2.58, 2.58, 2.58, 2.58, 2.58, 2.59, 2.59, 2.59, 2.59, 2.59]}, "next_atom_beyond_those_A": 3.55, "Voronoi_volume_A3": 12.2, "from_the_nearest_Cu_site_A": 0.02, "Bader_charge_e": 1.59}, "emptiest_Cu_site_before_it_was_emptied": {"neighbours_A": {"Cu": [2.53, 2.53, 2.53, 2.53, 2.53, 2.53, 2.53, 2.53, 2.53, 2.53, 2.53, 2.53]}, "next_atom_beyond_those_A": 3.58, "Voronoi_volume_A3": 11.4}, "nearest_atom_to_that_site_now_A": 2.46, "Mg_to_that_A": 4.36, "over_the_lowest_form_eV": {"r²SCAN": 0.14}}], "lowest_form_over_the_lowest_state_of_Mg_here_eV": {"r²SCAN": 1.02, "PBEsol": 1.09, "RPBE": 0.89}, "main_hops": [{"hop": 1, "between_forms": ["A", "A"], "atoms_that_move_A": [["Mg", 2.08]], "Mg_at_the_top": {"neighbours_A": {"Cu": [2.42, 2.42, 2.42, 2.42, 2.77, 2.77, 2.77, 2.77]}, "next_atom_beyond_those_A": 3.29, "Voronoi_volume_A3": 15.1, "Bader_charge_e": 1.58}, "top_over_its_two_ends_eV": {"r²SCAN": [0.35, 0.35]}, "top_over_the_lowest_form_eV": {"r²SCAN": 0.35}}, {"hop": 2, "between_forms": ["A", "B"], "atoms_that_move_A": [["Cu", 2.44]], "Cu_at_the_top": {"neighbours_A": {"Cu": [2.33, 2.34, 2.34, 2.34]}, "next_atom_beyond_those_A": 2.7, "Voronoi_volume_A3": 14.4, "Bader_charge_e": 0.04}, "top_over_its_two_ends_eV": {"r²SCAN": [0.77, 0.63]}, "top_over_the_lowest_form_eV": {"r²SCAN": 0.77}}], "lowest_route_in_any_direction": {"hops_in_a_repeat": 7, "repeat_A": 2.53, "highest_hop": 2, "migration_barrier_eV": {"r²SCAN": 0.77, "PBEsol": 0.79, "RPBE": 0.66}}}, {"defect": "Mg as an interstitial, or on a site beside an interstitial Cu atom", "not_calculated": "The learned potential put this defect's forms, and any routes that it found, over 1 eV above another's."}], "at_the_boundary": [{"defect": "Mg on a site", "searched": {"PET-MAD": {"starts": 30, "forms": 14}, "r²SCAN": {"forms": 1}}, "forms": [{"form": "A", "Mg": {"height_A": 0.01, "neighbours_A": {"Cu": [2.59, 2.59, 2.64, 2.65, 2.69, 2.7, 2.71, 2.71, 2.72, 3.1, 3.11, 3.11, 3.13, 3.2, 3.21, 3.27]}, "next_atom_beyond_those_A": 4.03, "Voronoi_volume_A3": 14.7, "from_the_nearest_Cu_site_A": 0.07, "Bader_charge_e": 1.59}, "over_the_lowest_form_eV": {"r²SCAN": 0.0}}], "lowest_form_over_the_lowest_state_of_Mg_here_eV": {"r²SCAN": 0.0, "PBEsol": 0.0, "RPBE": 0.0}}, {"defect": "Mg in place of Cu, with one Cu vacancy", "searched": {"PET-MAD": {"starts": 292, "forms": 184, "paths": 352}, "r²SCAN": {"forms": 35, "paths": 32, "further_tops_looked_at": 4}}, "forms": [{"form": "A", "Mg": {"height_A": 0.0, "neighbours_A": {"Cu": [2.54, 2.65, 2.68, 2.68, 2.75, 2.76, 2.8, 2.8, 2.84, 2.85, 3.02, 3.02, 3.07, 3.07]}, "next_atom_beyond_those_A": 3.5, "Voronoi_volume_A3": 15.0, "from_the_nearest_Cu_site_A": 0.27, "Bader_charge_e": 1.59}, "emptiest_Cu_site_before_it_was_emptied": {"height_A": 0.0, "neighbours_A": {"Cu": [2.29, 2.29, 2.42, 2.42, 2.43, 2.47, 2.49, 2.5, 2.5]}, "next_atom_beyond_those_A": 3.2, "Voronoi_volume_A3": 11.4}, "nearest_atom_to_that_site_now_A": 1.98, "Mg_to_that_A": 2.22, "over_the_lowest_form_eV": {"r²SCAN": 0.0}}, {"form": "B", "Mg": {"height_A": 0.01, "neighbours_A": {"Cu": [2.59, 2.6, 2.65, 2.66, 2.68, 2.7, 2.7, 2.72, 2.73, 3.07, 3.09, 3.1, 3.11, 3.19, 3.2, 3.28]}, "next_atom_beyond_those_A": 3.99, "Voronoi_volume_A3": 14.7, "from_the_nearest_Cu_site_A": 0.11, "Bader_charge_e": 1.59}, "emptiest_Cu_site_before_it_was_emptied": {"height_A": 0.0, "neighbours_A": {"Cu": [2.29, 2.29, 2.42, 2.42, 2.43, 2.47, 2.49, 2.5, 2.5]}, "next_atom_beyond_those_A": 3.2, "Voronoi_volume_A3": 11.4}, "nearest_atom_to_that_site_now_A": 1.87, "Mg_to_that_A": 4.19, "over_the_lowest_form_eV": {"r²SCAN": 0.06}}, {"form": "C", "Mg": {"height_A": 0.01, "neighbours_A": {"Cu": [2.57, 2.6, 2.64, 2.64, 2.69, 2.69, 2.71, 2.73, 2.74, 3.1, 3.1, 3.11, 3.11, 3.19, 3.2, 3.26]}, "next_atom_beyond_those_A": 4.0, "Voronoi_volume_A3": 14.7, "from_the_nearest_Cu_site_A": 0.12, "Bader_charge_e": 1.59}, "emptiest_Cu_site_before_it_was_emptied": {"height_A": 0.0, "neighbours_A": {"Cu": [2.29, 2.29, 2.42, 2.42, 2.43, 2.47, 2.49, 2.5, 2.5]}, "next_atom_beyond_those_A": 3.2, "Voronoi_volume_A3": 11.4}, "nearest_atom_to_that_site_now_A": 1.83, "Mg_to_that_A": 4.2, "over_the_lowest_form_eV": {"r²SCAN": 0.08}}, {"form": "D", "Mg": {"height_A": 1.27, "neighbours_A": {"Cu": [2.51, 2.6, 2.63, 2.68, 2.7, 2.73, 2.76, 2.77, 2.81, 2.84, 2.91, 2.95, 2.95]}, "next_atom_beyond_those_A": 3.21, "Voronoi_volume_A3": 14.4, "from_the_nearest_Cu_site_A": 0.36, "Bader_charge_e": 1.59}, "emptiest_Cu_site_before_it_was_emptied": {"height_A": 0.0, "neighbours_A": {"Cu": [2.29, 2.29, 2.42, 2.42, 2.43, 2.47, 2.49, 2.5, 2.5]}, "next_atom_beyond_those_A": 3.2, "Voronoi_volume_A3": 11.4}, "nearest_atom_to_that_site_now_A": 1.74, "Mg_to_that_A": 4.19, "over_the_lowest_form_eV": {"r²SCAN": 0.25}}, {"form": "E", "Mg": {"height_A": 1.18, "neighbours_A": {"Cu": [2.63, 2.66, 2.68, 2.71, 2.75, 2.75, 2.81, 2.83, 2.85, 2.88, 3.03, 3.16, 3.19, 3.2]}, "next_atom_beyond_those_A": 3.54, "Voronoi_volume_A3": 16.0, "from_the_nearest_Cu_site_A": 0.73, "Bader_charge_e": 1.59}, "emptiest_Cu_site_before_it_was_emptied": {"height_A": 1.17, "neighbours_A": {"Cu": [2.33, 2.43, 2.43, 2.45, 2.46, 2.5, 2.54, 2.56, 2.57, 2.61, 2.64]}, "next_atom_beyond_those_A": 3.42, "Voronoi_volume_A3": 11.5}, "nearest_atom_to_that_site_now_A": 1.84, "Mg_to_that_A": 1.84, "over_the_lowest_form_eV": {"r²SCAN": 0.52}}, {"form": "F", "Mg": {"height_A": 1.01, "neighbours_A": {"Cu": [2.35, 2.5, 2.52, 2.53, 2.57, 2.59, 2.67, 2.69, 2.7, 2.72]}, "next_atom_beyond_those_A": 3.29, "Voronoi_volume_A3": 13.5, "from_the_nearest_Cu_site_A": 0.25, "Bader_charge_e": 1.57}, "emptiest_Cu_site_before_it_was_emptied": {"height_A": 0.0, "neighbours_A": {"Cu": [2.29, 2.29, 2.42, 2.42, 2.43, 2.47, 2.49, 2.5, 2.5]}, "next_atom_beyond_those_A": 3.2, "Voronoi_volume_A3": 11.4}, "nearest_atom_to_that_site_now_A": 1.83, "Mg_to_that_A": 2.28, "over_the_lowest_form_eV": {"r²SCAN": 0.81}}, {"form": "G", "Mg": {"height_A": 1.28, "neighbours_A": {"Cu": [2.51, 2.58, 2.61, 2.66, 2.7, 2.74, 2.77, 2.79, 2.8, 2.81, 2.92, 2.92, 2.99, 3.16]}, "next_atom_beyond_those_A": 3.55, "Voronoi_volume_A3": 14.3, "from_the_nearest_Cu_site_A": 0.39, "Bader_charge_e": 1.59}, "emptiest_Cu_site_before_it_was_emptied": {"height_A": 1.17, "neighbours_A": {"Cu": [2.33, 2.43, 2.43, 2.45, 2.46, 2.5, 2.54, 2.56, 2.57, 2.61, 2.64]}, "next_atom_beyond_those_A": 3.42, "Voronoi_volume_A3": 11.5}, "nearest_atom_to_that_site_now_A": 2.1, "Mg_to_that_A": 3.72, "over_the_lowest_form_eV": {"r²SCAN": 1.0}}, {"form": "H", "Mg": {"height_A": 0.11, "neighbours_A": {"Cu": [2.49, 2.56, 2.69, 2.7, 2.73, 2.76, 2.76, 2.77, 2.78, 2.83, 2.89, 2.95]}, "next_atom_beyond_those_A": 3.44, "Voronoi_volume_A3": 15.4, "from_the_nearest_Cu_site_A": 0.25, "Bader_charge_e": 1.58}, "emptiest_Cu_site_before_it_was_emptied": {"height_A": 1.59, "neighbours_A": {"Cu": [2.45, 2.47, 2.51, 2.52, 2.53, 2.58, 2.58, 2.58, 2.62, 2.63, 2.64]}, "next_atom_beyond_those_A": 3.19, "Voronoi_volume_A3": 12.3}, "nearest_atom_to_that_site_now_A": 2.3, "Mg_to_that_A": 2.4, "over_the_lowest_form_eV": {"r²SCAN": 1.12}}, {"form": "I", "Mg": {"height_A": 1.19, "neighbours_A": {"Cu": [2.53, 2.54, 2.63, 2.7, 2.7, 2.71, 2.84, 2.86, 2.87, 2.93, 2.96, 3.02]}, "next_atom_beyond_those_A": 3.21, "Voronoi_volume_A3": 15.6, "from_the_nearest_Cu_site_A": 0.44, "Bader_charge_e": 1.58}, "emptiest_Cu_site_before_it_was_emptied": {"height_A": 0.0, "neighbours_A": {"Cu": [2.43, 2.5, 2.54, 2.54, 2.61, 2.61, 2.64, 2.64, 2.67, 2.8, 2.8, 2.89, 2.89]}, "next_atom_beyond_those_A": 3.54, "Voronoi_volume_A3": 12.8}, "nearest_atom_to_that_site_now_A": 2.29, "Mg_to_that_A": 2.3, "over_the_lowest_form_eV": {"r²SCAN": 1.16}}], "lowest_form_over_the_lowest_state_of_Mg_here_eV": {"r²SCAN": 0.1, "PBEsol": 0.12, "RPBE": 0.07}, "main_hops": [{"hop": 1, "between_forms": ["H", "I"], "atoms_that_move_A": [["Mg", 2.05]], "Mg_at_the_top": {"height_A": 0.63, "neighbours_A": {"Cu": [2.46, 2.55, 2.59, 2.62, 2.62, 2.77, 2.83, 2.94]}, "next_atom_beyond_those_A": 3.16, "Voronoi_volume_A3": 16.8, "Bader_charge_e": 1.58}, "top_over_its_two_ends_eV": {"r²SCAN": [0.2, 0.16]}, "top_over_the_lowest_form_eV": {"r²SCAN": 1.32}}, {"hop": 2, "between_forms": ["I", "one that isn't listed"], "atoms_that_move_A": [["Cu", 2.39], ["Cu", 0.86]], "Cu_at_the_top": {"height_A": 0.05, "neighbours_A": {"Cu": [2.28, 2.32, 2.46, 2.63, 2.72, 2.81], "Mg": [2.61]}, "next_atom_beyond_those_A": 3.0, "Voronoi_volume_A3": 15.1, "Bader_charge_e": -0.1}, "top_over_the_lowest_form_eV": {"r²SCAN": 1.37}}, {"hop": 3, "between_forms": ["one that isn't listed", "one that isn't listed"], "atoms_that_move_A": [["Cu", 2.32], ["Cu", 2.13]], "Cu_at_the_top": {"height_A": 2.24, "neighbours_A": {"Cu": [2.35, 2.35, 2.38, 2.44]}, "next_atom_beyond_those_A": 2.69, "Voronoi_volume_A3": 14.3, "Bader_charge_e": -0.05}, "top_over_the_lowest_form_eV": {"r²SCAN": 1.38}}, {"hop": 4, "between_forms": ["one that isn't listed", "one that isn't listed"], "atoms_that_move_A": [["Cu", 2.18]], "Cu_at_the_top": {"height_A": 1.86, "neighbours_A": {"Cu": [2.38, 2.46, 2.47, 2.61, 2.67, 2.74, 2.78, 2.85], "Mg": [2.68]}, "next_atom_beyond_those_A": 3.16, "Voronoi_volume_A3": 14.8, "Bader_charge_e": -0.05}, "top_over_the_lowest_form_eV": {"r²SCAN": 1.39}}, {"hop": 5, "between_forms": ["G", "D"], "atoms_that_move_A": [["Cu", 2.43], ["Cu", 2.37]], "Cu_at_the_top": {"height_A": 0.48, "neighbours_A": {"Cu": [2.29, 2.3, 2.43, 2.48, 2.48, 2.65, 2.79], "Mg": [2.67]}, "next_atom_beyond_those_A": 2.98, "Voronoi_volume_A3": 13.5, "Bader_charge_e": -0.13}, "top_over_its_two_ends_eV": {"r²SCAN": [0.43, 1.18]}, "top_over_the_lowest_form_eV": {"r²SCAN": 1.43}}, {"hop": 6, "between_forms": ["F", "E"], "atoms_that_move_A": [["Cu", 2.5], ["Cu", 2.36], ["Cu", 1.9], ["Mg", 1.74]], "Mg_at_the_top": {"height_A": 1.18, "neighbours_A": {"Cu": [2.4, 2.44, 2.53, 2.54, 2.54, 2.62, 2.66, 2.79, 2.8, 2.85, 2.88]}, "next_atom_beyond_those_A": 3.31, "Voronoi_volume_A3": 13.5, "Bader_charge_e": 1.57}, "top_over_its_two_ends_eV": {"r²SCAN": [0.76, 1.05]}, "top_over_the_lowest_form_eV": {"r²SCAN": 1.57}}], "lowest_route_along_[-111]": {"highest_hop": 5, "migration_barrier_eV": {"r²SCAN": 1.43, "PBEsol": 1.5, "RPBE": 1.25}}, "lowest_route_along_[2-57]": {"hops_in_a_repeat": 14, "repeat_A": {"[-111]": 4.13, "[2-57]": 5.26}, "highest_hop": 6, "migration_barrier_eV": {"r²SCAN": 1.57, "PBEsol": 1.63, "RPBE": 1.36}}}, {"defect": "Mg as an interstitial, or on a site beside an interstitial Cu atom", "searched": {"PET-MAD": {"starts": 206, "forms": 56, "paths": 194}, "r²SCAN": {"forms": 18, "paths": 10}}, "forms": [{"form": "A", "Mg": {"height_A": 0.0, "neighbours_A": {"Cu": [2.59, 2.6, 2.65, 2.65, 2.7, 2.71, 2.71, 2.72, 2.72, 3.12, 3.13, 3.13, 3.13, 3.19, 3.2, 3.28]}, "next_atom_beyond_those_A": 3.99, "Voronoi_volume_A3": 14.8, "from_the_nearest_Cu_site_A": 0.08, "Bader_charge_e": 1.59}, "Cu_atom_farthest_off_a_site": {"height_A": 1.12, "neighbours_A": {"Cu": [2.23, 2.31, 2.4, 2.41, 2.43, 2.46, 2.51, 2.53, 2.56, 2.72]}, "next_atom_beyond_those_A": 3.28, "Voronoi_volume_A3": 11.3, "from_the_nearest_Cu_site_A": 1.16}, "Mg_to_that_A": 5.93, "host_atoms_well_off_their_sites": 2, "over_the_lowest_form_eV": {"r²SCAN": 0.0}}, {"form": "B", "Mg": {"height_A": 0.0, "neighbours_A": {"Cu": [2.58, 2.61, 2.65, 2.65, 2.69, 2.7, 2.7, 2.71, 2.72, 3.11, 3.11, 3.12, 3.13, 3.19, 3.19, 3.32]}, "next_atom_beyond_those_A": 4.03, "Voronoi_volume_A3": 14.7, "from_the_nearest_Cu_site_A": 0.06, "Bader_charge_e": 1.59}, "Cu_atom_farthest_off_a_site": {"height_A": 1.11, "neighbours_A": {"Cu": [2.23, 2.31, 2.39, 2.41, 2.43, 2.46, 2.5, 2.52, 2.58, 2.72]}, "next_atom_beyond_those_A": 3.28, "Voronoi_volume_A3": 11.3, "from_the_nearest_Cu_site_A": 1.16}, "Mg_to_that_A": 5.55, "host_atoms_well_off_their_sites": 2, "over_the_lowest_form_eV": {"r²SCAN": 0.01}}, {"form": "C", "Mg": {"height_A": 0.01, "neighbours_A": {"Cu": [2.38, 2.38, 2.47, 2.56, 2.56, 2.59, 2.6, 2.64, 2.64]}, "next_atom_beyond_those_A": 3.1, "Voronoi_volume_A3": 12.9, "from_the_nearest_Cu_site_A": 0.21, "Bader_charge_e": 1.56}, "Cu_atom_farthest_off_a_site": {"height_A": 1.12, "neighbours_A": {"Cu": [2.23, 2.31, 2.4, 2.41, 2.43, 2.46, 2.5, 2.52, 2.54, 2.71]}, "next_atom_beyond_those_A": 3.28, "Voronoi_volume_A3": 11.3, "from_the_nearest_Cu_site_A": 1.16}, "Mg_to_that_A": 4.65, "host_atoms_well_off_their_sites": 2, "over_the_lowest_form_eV": {"r²SCAN": 0.89}}, {"form": "D", "Mg": {"height_A": 1.11, "neighbours_A": {"Cu": [2.58, 2.58, 2.58, 2.59, 2.6, 2.61, 2.62, 2.69, 2.7, 2.72, 2.93, 3.2]}, "next_atom_beyond_those_A": 3.34, "Voronoi_volume_A3": 14.0, "from_the_nearest_Cu_site_A": 0.3, "Bader_charge_e": 1.58}, "Cu_atom_farthest_off_a_site": {"height_A": 0.06, "neighbours_A": {"Cu": [2.25, 2.27, 2.33, 2.35, 2.37, 2.44, 2.48, 2.52, 2.54, 2.79]}, "next_atom_beyond_those_A": 2.94, "Voronoi_volume_A3": 10.8, "from_the_nearest_Cu_site_A": 1.68}, "Mg_to_that_A": 3.38, "host_atoms_well_off_their_sites": 3, "over_the_lowest_form_eV": {"r²SCAN": 1.08}}], "lowest_form_over_the_lowest_state_of_Mg_here_eV": {"r²SCAN": 0.1, "PBEsol": 0.12, "RPBE": 0.11}, "main_hops": [{"hop": 1, "between_forms": ["one that isn't listed", "one that isn't listed"], "atoms_that_move_A": [["Cu", 2.38], ["Cu", 2.2], ["Mg", 2.02], ["Cu", 1.22]], "Mg_at_the_top": {"height_A": 1.04, "neighbours_A": {"Cu": [2.3, 2.41, 2.51, 2.53, 2.65, 2.66, 2.68, 2.73, 2.73, 2.84]}, "next_atom_beyond_those_A": 3.14, "Voronoi_volume_A3": 13.5, "Bader_charge_e": 1.57}, "top_over_the_lowest_form_eV": {"r²SCAN": 1.78}}, {"hop": 2, "between_forms": ["C", "one that isn't listed"], "atoms_that_move_A": [["Cu", 3.04], ["Mg", 1.38], ["Cu", 1.14]], "Mg_at_the_top": {"height_A": 0.09, "neighbours_A": {"Cu": [2.3, 2.4, 2.41, 2.42, 2.51, 2.54, 2.55, 2.74, 2.8, 2.81, 2.92]}, "next_atom_beyond_those_A": 3.22, "Voronoi_volume_A3": 12.3, "Bader_charge_e": 1.56}, "top_over_the_lowest_form_eV": {"r²SCAN": 1.8}}, {"hop": 3, "between_forms": ["D", "C"], "atoms_that_move_A": [["Cu", 2.42], ["Mg", 2.31], ["Cu", 1.81]], "Mg_at_the_top": {"height_A": 0.32, "neighbours_A": {"Cu": [2.36, 2.45, 2.51, 2.54, 2.57, 2.57, 2.66, 2.73, 2.75, 2.75, 2.95]}, "next_atom_beyond_those_A": 3.46, "Voronoi_volume_A3": 13.2, "Bader_charge_e": 1.56}, "top_over_its_two_ends_eV": {"r²SCAN": [0.72, 0.91]}, "top_over_the_lowest_form_eV": {"r²SCAN": 1.81}}], "lowest_route_along_[-111]": {"hops_in_a_repeat": 11, "repeat_A": {"[-111]": 4.13, "[2-57]": 5.26}, "highest_hop": 3, "migration_barrier_eV": {"r²SCAN": 1.81, "PBEsol": 1.86, "RPBE": 1.57}}, "lowest_route_along_[2-57]": {"hops_in_a_repeat": 11, "repeat_A": {"[-111]": 4.13, "[2-57]": 5.26}, "highest_hop": 3, "migration_barrier_eV": {"r²SCAN": 1.81, "PBEsol": 1.86, "RPBE": 1.57}}}], "result": {"in the perfect crystal": {"carried_in_r²SCAN_by": "Mg in place of Cu, with one Cu vacancy", "activation_energy_eV": {"r²SCAN": 1.79, "PBEsol": 1.88, "RPBE": 1.54}}, "along [-111]": {"carried_in_r²SCAN_by": "Mg in place of Cu, with one Cu vacancy", "activation_energy_eV": {"r²SCAN": 1.53, "PBEsol": 1.62, "RPBE": 1.33}}, "along [2-57]": {"carried_in_r²SCAN_by": "Mg in place of Cu, with one Cu vacancy", "activation_energy_eV": {"r²SCAN": 1.67, "PBEsol": 1.75, "RPBE": 1.44}}, "segregation_energy_eV_negative_if_bound": {"r²SCAN": -0.76, "PBEsol": -0.79, "RPBE": -0.64}, "easiest_top_over_the_lowest_state_in_the_perfect_crystal_eV": {"r²SCAN": 0.77, "PBEsol": 0.83, "RPBE": 0.68}, "easiest_direction_less_the_perfect_crystal_eV": {"r²SCAN": -0.26, "PBEsol": -0.26, "RPBE": -0.22}, "agreement": "The methods agree on the sign. In r²SCAN, PBEsol and RPBE the activation energy is lower along the boundary. They span 0.04 eV, or 15% of the largest.", "with_the_segregation_energy_counted": {"about": "That difference plus the segregation energy is the change in the activation energy of the flux of Mg, while it's dilute and in equilibrium with the perfect crystal. A strongly bound one soon fills its sites, and then gains less.", "easiest_direction_less_the_perfect_crystal_eV": {"r²SCAN": -1.02, "PBEsol": -1.05, "RPBE": -0.86}, "agreement": "The methods agree on the sign. In r²SCAN, PBEsol and RPBE that flux has a lower activation energy along the boundary. They span 0.19 eV, or 18% of the largest."}, "second_code": "On the same structures and the relaxations' k-points, r²SCAN gives the easiest route a migration barrier of 1.44 eV in our DFT code and 1.42 eV in VASP, 1% apart.", "log10_rates": {"about": "The common logarithm of (kT/h) exp(−E/kT), per second, with that activation energy as E. The prefactor is assumed, and entropies and correlation are left out, so it may be off by a few powers of ten.", "at_100_C": {"easiest direction": {"r²SCAN": -7.8, "PBEsol": -9.0, "RPBE": -5.1, "spread": 3.9}, "perfect crystal": {"r²SCAN": -11.3, "PBEsol": -12.5, "RPBE": -7.9, "spread": 4.6}}, "at_400_C": {"easiest direction": {"r²SCAN": 1.7, "PBEsol": 1.0, "RPBE": 3.2, "spread": 2.2}, "perfect crystal": {"r²SCAN": -0.3, "PBEsol": -0.9, "RPBE": 1.6, "spread": 2.5}}}}, "structures": {"of": "Mg in place of Cu, with one Cu vacancy, at the boundary, relaxed in r²SCAN", "cell_A": [[8.2576, 5.2632, 0.0], [-2.0644, 10.5264, 0.0], [0.0, 0.0, 24.3957]], "boundary_at_z_A": 12.2, "symbols": "Cu Cu Cu Cu Cu Cu Cu Cu Cu Cu Cu Cu Cu Cu Cu Cu Cu Cu Cu Cu Cu Cu Cu Cu Cu Cu Cu Cu Cu Cu Cu Cu Cu Cu Cu Cu Cu Cu Cu Cu Cu Cu Cu Cu Cu Cu Cu Cu Cu Cu Cu Cu Cu Cu Cu Cu Cu Cu Cu Cu Cu Cu Cu Cu Cu Cu Cu Cu Cu Cu Cu Cu Cu Cu Cu Cu Cu Cu Cu Cu Cu Cu Cu Cu Cu Cu Cu Cu Cu Cu Cu Cu Cu Cu Cu Cu Cu Cu Cu Cu Cu Cu Cu Cu Cu Cu Cu Cu Cu Cu Cu Cu Cu Cu Cu Cu Cu Cu Cu Cu Cu Cu Cu Cu Cu Cu Cu Cu Cu Cu Cu Cu Cu Cu Cu Cu Cu Cu Cu Cu Cu Cu Cu Cu Cu Cu Cu Cu Cu Cu Cu Cu Cu Cu Cu Cu Cu Cu Cu Cu Cu Cu Cu Cu Cu Cu Cu Cu Cu Cu Cu Cu Cu Cu Cu Cu Cu Cu Cu Cu Cu Cu Cu Cu Cu Cu Cu Cu Cu Cu Cu Cu Cu Cu Cu Cu Cu Cu Cu Cu Cu Cu Mg", "lowest_form_A": [[6.18, 1.46, 0.0], [4.1, 2.84, 0.0], [1.8, 4.2, 0.0], [1.98, 0.0, 0.0], [4.14, 0.5, 1.17], [2.09, 2.03, 1.32], [6.15, 3.35, 1.59], [6.15, 3.35, 22.8], [2.09, 2.03, 23.08], [4.14, 0.5, 23.23], [8.25, 6.72, 0.0], [6.16, 8.1, 0.0], [3.86, 9.46, 0.0], [4.05, 5.27, 0.0], [6.21, 5.77, 1.17], [4.15, 7.3, 1.32], [8.21, 8.61, 1.59], [8.21, 8.61, 22.8], [4.15, 7.3, 23.08], [6.21, 5.77, 23.23], [10.31, 11.99, 0.0], [8.23, 13.37, 0.0], [5.92, 14.73, 0.0], [6.11, 10.53, 0.0], [8.27, 11.03, 1.17], [6.22, 12.56, 1.32], [10.28, 13.88, 1.59], [10.28, 13.88, 22.8], [6.22, 12.56, 23.08], [8.27, 11.03, 23.23], [4.13, 4.71, 2.22], [6.24, 0.91, 2.4], [4.14, 2.34, 2.76], [2.03, 3.76, 3.08], [6.21, 5.16, 3.53], [2.08, 1.34, 3.81], [6.19, 2.74, 4.15], [4.12, 4.15, 4.58], [6.2, 0.32, 4.87], [4.14, 1.74, 5.22], [2.05, 3.14, 5.59], [6.19, 4.56, 5.97], [2.06, 0.72, 6.27], [6.2, 2.15, 6.65], [4.12, 3.56, 7.02], [2.05, 4.96, 7.35], [4.13, 1.14, 7.64], [2.05, 2.53, 8.08], [6.18, 3.97, 8.46], [2.04, 0.12, 8.68], [6.21, 1.54, 9.15], [4.12, 2.94, 9.47], [2.0, 4.37, 9.81], [4.11, 0.56, 9.98], [2.11, 1.92, 10.59], [6.16, 3.34, 10.94], [4.09, 4.78, 11.05], [2.04, 3.8, 12.2], [4.15, 2.46, 12.19], [6.44, 1.12, 12.19], [4.09, 4.78, 13.34], [6.16, 3.33, 13.46], [2.11, 1.92, 13.8], [4.11, 0.56, 14.42], [2.0, 4.36, 14.59], [4.12, 2.94, 14.93], [6.21, 1.54, 15.24], [2.03, 0.11, 15.71], [6.17, 3.96, 15.94], [2.05, 2.53, 16.32], [4.13, 1.14, 16.76], [2.05, 4.96, 17.04], [4.12, 3.56, 17.38], [6.19, 2.14, 17.75], [2.06, 0.72, 18.13], [6.19, 4.56, 18.43], [2.05, 3.14, 18.81], [4.14, 1.73, 19.17], [6.2, 0.32, 19.52], [4.12, 4.15, 19.81], [6.19, 2.74, 20.25], [2.08, 1.34, 20.58], [6.21, 5.16, 20.87], [2.03, 3.76, 21.31], [4.14, 2.34, 21.64], [6.24, 0.91, 22.0], [4.13, 4.71, 22.17], [6.19, 9.96, 2.22], [8.31, 6.17, 2.4], [6.2, 7.6, 2.77], [4.09, 9.02, 3.08], [8.27, 10.41, 3.52], [4.15, 6.61, 3.82], [8.25, 7.99, 4.15], [6.18, 9.4, 4.58], [8.27, 5.57, 4.87], [6.2, 6.98, 5.25], [4.11, 8.41, 5.58], [8.25, 9.8, 5.94], [4.13, 5.99, 6.3], [8.25, 7.38, 6.65], [6.17, 8.79, 7.01], [4.11, 10.24, 7.34], [6.2, 6.38, 7.73], [4.12, 7.81, 8.07], [8.22, 9.18, 8.4], [4.13, 5.4, 8.73], [8.26, 6.75, 9.17], [6.16, 8.15, 9.49], [4.06, 9.64, 9.8], [6.21, 5.81, 10.29], [4.13, 7.19, 10.62], [8.2, 8.53, 10.87], [6.15, 10.04, 11.03], [8.31, 10.54, 12.2], [4.09, 9.13, 12.2], [6.1, 7.69, 12.2], [6.15, 10.04, 13.36], [8.2, 8.53, 13.52], [4.13, 7.19, 13.77], [6.21, 5.81, 14.1], [4.06, 9.64, 14.6], [6.15, 8.15, 14.9], [8.26, 6.74, 15.22], [4.13, 5.4, 15.66], [8.22, 9.17, 16.0], [4.11, 7.81, 16.33], [6.2, 6.37, 16.66], [4.1, 10.24, 17.06], [6.17, 8.79, 17.39], [8.25, 7.38, 17.74], [4.13, 5.99, 18.1], [8.25, 9.8, 18.45], [4.11, 8.41, 18.82], [6.2, 6.98, 19.14], [8.27, 5.57, 19.53], [6.18, 9.39, 19.82], [8.25, 7.99, 20.24], [4.15, 6.6, 20.57], [8.27, 10.41, 20.88], [4.09, 9.02, 21.32], [6.2, 7.6, 21.63], [8.31, 6.17, 22.0], [6.19, 9.96, 22.18], [8.26, 15.23, 2.22], [10.37, 11.43, 2.4], [8.27, 12.87, 2.75], [6.16, 14.29, 3.07], [10.34, 15.68, 3.52], [6.21, 11.86, 3.8], [10.32, 13.26, 4.14], [8.24, 14.66, 4.57], [10.33, 10.84, 4.88], [8.26, 12.25, 5.21], [6.18, 13.66, 5.57], [10.31, 15.08, 5.94], [6.19, 11.24, 6.26], [10.32, 12.66, 6.63], [8.24, 14.06, 6.98], [6.18, 15.48, 7.34], [8.26, 11.65, 7.63], [6.18, 13.06, 8.05], [10.29, 14.46, 8.39], [6.16, 10.63, 8.68], [10.34, 12.04, 9.13], [8.24, 13.44, 9.43], [6.15, 14.87, 9.82], [8.24, 11.09, 9.98], [6.22, 12.43, 10.55], [10.28, 13.78, 10.88], [8.24, 15.26, 11.03], [10.36, 15.83, 12.2], [6.2, 14.19, 12.2], [8.3, 12.93, 12.2], [10.57, 11.59, 12.19], [8.24, 15.26, 13.37], [10.28, 13.77, 13.52], [6.21, 12.42, 13.84], [8.24, 11.08, 14.42], [6.14, 14.87, 14.58], [8.24, 13.44, 14.97], [10.34, 12.04, 15.27], [6.16, 10.63, 15.71], [10.29, 14.45, 16.01], [6.18, 13.06, 16.35], [8.26, 11.64, 16.77], [6.18, 15.48, 17.06], [8.24, 14.06, 17.41], [10.32, 12.65, 17.77], [6.18, 11.24, 18.13], [10.31, 15.08, 18.46], [6.18, 13.66, 18.83], [8.26, 12.25, 19.18], [10.33, 10.83, 19.52], [8.24, 14.66, 19.83], [10.32, 13.26, 20.26], [6.21, 11.86, 20.59], [10.34, 15.68, 20.88], [6.16, 14.29, 21.32], [8.27, 12.86, 21.64], [10.37, 11.43, 22.0], [8.26, 15.23, 22.18], [8.29, 6.2, 12.2]], "top_of_the_easiest_route_A": [[6.18, 1.46, 0.0], [4.1, 2.84, 0.0], [1.8, 4.2, 0.0], [1.98, 0.0, 0.0], [4.14, 0.5, 1.17], [2.09, 2.03, 1.32], [6.15, 3.35, 1.59], [6.15, 3.35, 22.8], [2.09, 2.03, 23.08], [4.14, 0.5, 23.23], [8.25, 6.72, 0.0], [6.16, 8.1, 0.0], [3.86, 9.46, 0.0], [4.05, 5.27, 0.0], [6.21, 5.77, 1.17], [4.15, 7.3, 1.32], [8.21, 8.61, 1.59], [8.21, 8.61, 22.8], [4.15, 7.3, 23.08], [6.21, 5.77, 23.23], [10.31, 11.99, 0.0], [8.23, 13.37, 0.0], [5.92, 14.73, 0.0], [6.11, 10.53, 0.0], [8.27, 11.03, 1.17], [6.22, 12.56, 1.32], [10.28, 13.88, 1.59], [10.28, 13.88, 22.8], [6.22, 12.56, 23.08], [8.27, 11.03, 23.23], [4.1, 4.68, 2.21], [6.22, 0.88, 2.4], [4.12, 2.32, 2.76], [2.0, 3.74, 3.09], [6.17, 5.12, 3.52], [2.04, 1.31, 3.81], [6.15, 2.7, 4.14], [4.06, 4.11, 4.58], [6.14, 0.27, 4.88], [4.08, 1.7, 5.22], [1.99, 3.1, 5.59], [6.11, 4.5, 5.94], [1.99, 0.68, 6.27], [6.12, 2.08, 6.64], [4.03, 3.51, 7.04], [1.95, 4.9, 7.32], [4.04, 1.11, 7.63], [1.98, 2.47, 8.09], [6.08, 3.86, 8.41], [1.93, 0.05, 8.7], [6.11, 1.48, 9.14], [4.0, 2.98, 9.65], [1.77, 4.28, 9.72], [4.01, 0.54, 9.91], [6.13, 3.18, 10.93], [6.38, 5.24, 12.1], [2.9, 4.23, 11.72], [4.32, 2.39, 12.41], [6.53, 1.02, 12.47], [4.38, 4.89, 13.33], [6.32, 3.31, 13.57], [2.22, 2.01, 13.82], [4.26, 0.62, 14.34], [2.18, 4.44, 14.4], [4.23, 3.01, 14.94], [6.32, 1.56, 15.3], [2.17, 0.16, 15.7], [6.28, 3.99, 16.02], [2.18, 2.61, 16.32], [4.23, 1.18, 16.74], [2.15, 5.0, 17.04], [4.21, 3.58, 17.41], [6.28, 2.17, 17.78], [2.14, 0.77, 18.12], [6.26, 4.59, 18.47], [2.12, 3.18, 18.82], [4.2, 1.76, 19.18], [6.26, 0.34, 19.54], [4.17, 4.17, 19.83], [6.24, 2.76, 20.27], [2.12, 1.37, 20.58], [6.25, 5.18, 20.88], [2.06, 3.78, 21.33], [4.16, 2.36, 21.65], [6.26, 0.92, 22.0], [4.15, 4.73, 22.17], [6.16, 9.93, 2.21], [8.29, 6.15, 2.39], [6.18, 7.58, 2.76], [4.06, 8.99, 3.09], [8.23, 10.38, 3.51], [4.1, 6.57, 3.82], [8.21, 7.96, 4.14], [6.11, 9.36, 4.57], [8.21, 5.54, 4.87], [6.13, 6.95, 5.22], [4.03, 8.35, 5.6], [8.17, 9.76, 5.93], [4.03, 5.94, 6.3], [8.18, 7.35, 6.62], [6.05, 8.74, 7.0], [4.0, 10.17, 7.36], [6.08, 6.34, 7.62], [4.0, 7.72, 8.13], [8.06, 9.12, 8.38], [3.96, 5.3, 8.81], [8.15, 6.74, 9.08], [5.98, 8.1, 9.52], [3.96, 9.57, 9.85], [6.08, 5.73, 9.92], [4.1, 6.83, 10.9], [8.01, 8.42, 10.88], [6.09, 10.01, 11.04], [8.84, 10.31, 12.07], [4.18, 9.0, 12.21], [6.23, 7.64, 12.34], [8.42, 6.24, 12.8], [6.38, 10.05, 13.33], [8.35, 8.53, 13.53], [4.3, 7.27, 13.94], [6.36, 5.88, 14.37], [4.23, 9.71, 14.58], [6.31, 8.25, 14.99], [8.42, 6.83, 15.32], [4.22, 5.43, 15.71], [8.38, 9.27, 15.96], [4.22, 7.86, 16.37], [6.29, 6.43, 16.76], [4.22, 10.27, 17.07], [6.28, 8.85, 17.41], [8.35, 7.44, 17.76], [4.2, 6.02, 18.13], [8.34, 9.86, 18.44], [4.18, 8.44, 18.84], [6.26, 7.02, 19.18], [8.33, 5.61, 19.53], [6.24, 9.44, 19.82], [8.3, 8.03, 20.25], [4.18, 6.63, 20.59], [8.32, 10.45, 20.87], [4.12, 9.04, 21.34], [6.22, 7.62, 21.64], [8.32, 6.19, 22.0], [6.22, 9.99, 22.17], [8.23, 15.2, 2.21], [10.35, 11.42, 2.4], [8.24, 12.84, 2.76], [6.13, 14.26, 3.08], [10.3, 15.65, 3.52], [6.17, 11.83, 3.81], [10.27, 13.23, 4.15], [8.19, 14.63, 4.57], [10.27, 10.81, 4.87], [8.2, 12.21, 5.22], [6.11, 13.62, 5.58], [10.24, 15.04, 5.95], [6.11, 11.2, 6.27], [10.24, 12.61, 6.65], [8.16, 14.02, 6.99], [6.08, 15.44, 7.34], [8.16, 11.58, 7.64], [6.1, 13.01, 8.07], [10.19, 14.39, 8.43], [6.03, 10.59, 8.7], [10.23, 11.95, 9.15], [8.16, 13.34, 9.41], [6.08, 14.86, 9.84], [8.08, 11.03, 10.01], [6.14, 12.41, 10.62], [10.32, 13.57, 10.96], [8.31, 15.04, 11.01], [10.5, 15.76, 12.09], [6.29, 14.29, 12.22], [8.3, 12.78, 12.25], [10.64, 11.69, 12.72], [8.35, 15.36, 13.33], [10.37, 13.91, 13.6], [6.33, 12.46, 13.88], [8.41, 11.13, 14.27], [6.28, 14.92, 14.63], [8.34, 13.5, 14.95], [10.44, 12.09, 15.3], [6.31, 10.69, 15.7], [10.42, 14.52, 16.01], [6.28, 13.1, 16.37], [8.36, 11.69, 16.72], [6.28, 15.53, 17.08], [8.33, 14.11, 17.4], [10.4, 12.69, 17.77], [6.27, 11.29, 18.13], [10.39, 15.12, 18.45], [6.25, 13.7, 18.84], [8.33, 12.29, 19.17], [10.39, 10.86, 19.53], [8.3, 14.7, 19.82], [10.36, 13.29, 20.26], [6.25, 11.9, 20.59], [10.38, 15.71, 20.87], [6.19, 14.31, 21.34], [8.29, 12.89, 21.64], [10.39, 11.44, 22.0], [8.29, 15.26, 22.17], [1.98, 1.82, 11.02]]}, "notes_on_the_results": {"doubts": ["For Mg in place of Cu, with one Cu vacancy, at the boundary: its highest hop along [2-57] moves 4 atoms at once, by 8.5 Å in all, in a cell only 9.8 Å wide, so its barrier may depend on that width."]}, "run_times": ["search for forms and paths on the learned potential PET-MAD, 26 runs (107 to 205 atoms): 1 to 4,138 s each on 8 vCPUs (AMD EPYC, AMD EPYC 9755).", "search for forms and paths on the learned potential PET-MAD, 4 runs (203 to 205 atoms): 79 to 7,206 s each on 16 vCPUs (AMD EPYC 9755).", "force constants on the learned potential PET-MAD, from which DFT's optimiser starts, 33 runs (203 to 205 atoms): 75 to 510 s each on 8 vCPUs (AMD EPYC 9755).", "r²SCAN relaxations of forms, paths and saddles in our DFT code, 36 runs (203 to 205 atoms): 12 to 195 s each on one H100.", "r²SCAN single point, with a search for lower electronic states, in our DFT code, 28 runs (107 to 205 atoms): 37 to 77 s each on one H100.", "PBEsol stresses of the perfect crystal, for its lattice, in our DFT code (1 atoms): 4 s on 16 vCPUs (AMD EPYC).", "PBEsol single point, with a search for lower electronic states, in our DFT code, 9 runs (203 to 205 atoms): 30 to 34 s each on one H100.", "RPBE stresses of the perfect crystal, for its lattice, in our DFT code (1 atoms): 5 s on 16 vCPUs (AMD EPYC).", "RPBE single point, with a search for lower electronic states, in our DFT code, 9 runs (203 to 205 atoms): 31 to 43 s each on one H100.", "r²SCAN single point, with a search for lower electronic states, in our DFT code (204 atoms): 58 s on one H200.", "PBEsol single point, with a search for lower electronic states, in our DFT code (204 atoms): 28 s on one H200.", "RPBE single point, with a search for lower electronic states, in our DFT code (204 atoms): 30 s on one H200.", "r²SCAN relaxations of forms, paths and saddles in our DFT code, 5 runs (107 to 108 atoms): 139 to 314 s each on 8 vCPUs (AMD EPYC, AMD EPYC 9755, Intel Xeon).", "PBEsol single point, with a search for lower electronic states, in our DFT code, 4 runs (107 to 108 atoms): 311 to 747 s each on 8 vCPUs (AMD EPYC, AMD EPYC 9755).", "RPBE single point, with a search for lower electronic states, in our DFT code, 4 runs (107 to 108 atoms): 339 to 674 s each on 8 vCPUs (AMD EPYC, AMD EPYC 9755).", "r²SCAN single point, with a search for lower electronic states, in our DFT code (108 atoms): 371 s on 16 vCPUs (AMD EPYC)."]}